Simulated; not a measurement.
{"formula": "C12H12FN5O3", "space_group": "P-1", "property": "spin–orbit splittings at the band edges", "method": {"name": "r²SCAN with spin–orbit coupling", "program": "dft", "known_error": "In our tests on 11 semiconductors with no atom heavier than tellurium, r²SCAN's split-off energies were typically 5% under the measured ones (in Carrier and Wei, arXiv:cond-mat/0403409), while its gaps are usually too narrow, and its spin splittings have had only one test against measurement (Sakano et al., arXiv:1205.3005)."}, "notes": ["The bands, and so the gap, were made self-consistent with spin–orbit coupling, with no atom moved.", "The crystal has an inversion, which with time reversal keeps every level twofold, so no band's spins are split.", "Coordinates of k are in the reciprocal axes of the conventional cell.", "The remaining notes are on the crystal's structure and ground state.", "In a crystal of molecules, the gap in r²SCAN+rVV10 was typically 35 to 45% narrower than by G₀W₀ in our tests."], "values": {"r²SCAN_gap_without_the_coupling_eV": 3.7, "r²SCAN_gap_with_the_coupling_eV": 3.7, "valence_top_at": "zone-boundary point k = (0, 0, 0.5)", "conduction_bottom_at": "zone-boundary point k = (0.5, 0, 0)", "valence_spin_splitting_meV": 0, "valence_spin_splitting_coefficient_α_eV_Å": 0, "conduction_spin_splitting_meV": 0, "conduction_spin_splitting_coefficient_α_eV_Å": 0}, "structure": {"cell": {"a": 7.067, "b": 8.214, "c": 10.937, "alpha": 109.1, "beta": 90.36, "gamma": 96.13}, "sites": [["C", "2i", 0.0407, 0.3232, 0.2531], ["C", "2i", 0.0259, 0.8041, 0.8624], ["C", "2i", 0.077, 0.2438, 0.794], ["C", "2i", 0.0829, 0.5665, 0.6747], ["C", "2i", 0.2158, 0.8226, 0.9038], ["C", "2i", 0.2403, 0.0532, 0.6776], ["C", "2i", 0.2738, 0.5782, 0.7146], ["C", "2i", 0.3162, 0.9158, 0.5848], ["C", "2i", 0.3354, 0.7096, 0.8296], ["C", "2i", 0.3517, 0.1446, 0.7897], ["C", "2i", 0.3953, 0.4469, 0.6345], ["C", "2i", 0.4076, 0.0108, 0.2725], ["H", "2i", 0.0336, 0.6733, 0.1693], ["H", "2i", 0.0705, 0.111, 0.0791], ["H", "2i", 0.0339, 0.4651, 0.5853], ["H", "2i", 0.1114, 0.8469, 0.4404], ["H", "2i", 0.1883, 0.3399, 0.2865], ["H", "2i", 0.275, 0.9218, 0.9917], ["H", "2i", 0.2805, 0.3653, 0.9506], ["H", "2i", 0.3067, 0.7205, 0.4125], ["H", "2i", 0.2649, 0.043, 0.2619], ["H", "2i", 0.3359, 0.6546, 0.0872], ["H", "2i", 0.3488, 0.5261, 0.1609], ["H", "2i", 0.4362, 0.2184, 0.4473], ["O", "2i", 0.2872, 0.5375, 0.0837], ["O", "2i", 0.3295, 0.3597, 0.5218], ["O", "2i", 0.4507, 0.5729, 0.3164], ["N", "2i", 0.0681, 0.1173, 0.6817], ["N", "2i", 0.2331, 0.815, 0.4738], ["N", "2i", 0.2444, 0.2651, 0.863], ["N", "2i", 0.4704, 0.8819, 0.1821], ["N", "2i", 0.4948, 0.8896, 0.6176], ["F", "2i", 0.48, 0.2649, 0.1281]], "relaxed_in": "r²SCAN+rVV10", "starting_structure": "a measured one from the Crystallography Open Database"}, "ground_state": {"method": "r²SCAN+rVV10", "program": "dft", "energy_above_hull_meV_per_atom": 193, "magnetic_order": "none"}, "notes_on_the_results": {"notes": ["Without the coupling, neither edge is a threefold level that lies clear of the other bands, so no split-off energy is given.", "The remaining notes are on the crystal's structure and ground state.", "Its volume ends 8% smaller than in the measured structure from which it began. The calculation leaves out thermal and zero-point expansion."]}, "run_times": {"this_property": ["r²SCAN single point, 2 runs (66 atoms): 17 s (18 k-points) and 31 s (72 k-points) on 16 vCPUs (Intel Xeon).", "r²SCAN single point with band energies, 3 runs (66 atoms, 18 k-points): from 16 s (bands at 15 k-points) to 33 s (bands at 44 k-points) on 16 vCPUs (Intel Xeon), summing to 82 s.", "r²SCAN+SOC single point with band energies (66 atoms, 18 k-points, with a search for the band edges over many further k-points): 51 s on 16 vCPUs (Intel Xeon).", "Together these used 48 vCPU-minutes."]}}